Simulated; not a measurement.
{"formula": "NiPt(CN)6", "space_group": "Fm-3m", "property": "phonon spectrum", "method": {"name": "harmonic phonons by finite displacements in r²SCAN", "program": "The DFT code for the forces and phonopy 4.13 for the interpolation, with our own scripts for the force constants and sums", "known_error": "In our tests of r²SCAN on magnetic insulators, mostly with a U, the highest optical frequency at Γ, without any longitudinal shift, was typically 1% from the measured one and at worst 35% (17 crystals), and the entropy, which lacks the spins' part, up to 22% too low (4)."}, "notes": ["The force constants are from frozen waves at 4 distinct wavevectors, on a superlattice that is at least 14 Å across.", "Its magnetic state has less symmetry than its space group, as has any distortion that comes with it, which can split modes, and where it makes two kinds of one named point, the softer is listed.", "The LO–TO splitting is from Born charges and ε∞ found by perturbation theory with PBEsol+U, on the crystal as relaxed in PBEsol+U, with a U of 6.2 eV on Ni, so the longitudinal modes and the highest frequency are less sure than the rest.", "The sums over the modes are given whether or not the crystal survives to each temperature, and leave out anharmonicity, thermal expansion and the spins' part.", "An instability between the calculated wavevectors could be missed, as could a weak one to a uniform strain.", "The Debye temperature is that of a Debye spectrum with the same mean frequency, and can lie far from the usual one, which rests on the sound waves.", "The dispersion's lines are in the reciprocal axes of the conventional cell, and run from Γ up to the wave that doubles the primitive cell. A point with * is interpolated, which is least sure for the lowest branches, and can make a real mode imaginary. At ζ = 0 the longitudinal modes have their shift for that direction. The moments make some equivalent directions unlike. Each line is only one of those, and its indices don't say which.", "The values leave out spin–orbit coupling.", "The remaining notes are on the crystal's structure and ground state.", "r²SCAN can choose the wrong magnetic order, or give one to a crystal that really has none."], "caution": "The crystal's structure or ground state is in some doubt; see the notes after the results.", "structure": {"cell": {"a": 10.404}, "sites": [["Ni", "4a", 0, 0, 0], ["Pt", "4b", 0.5, 0.5, 0.5], ["C", "24e", 0.3068, 0, 0], ["N", "24e", 0.1963, 0, 0]], "relaxed_in": "r²SCAN", "starting_structure": "a calculated one from the Materials Cloud three-dimensional crystals database, as copied in the data set Massive Atomic Diversity"}, "values": {"has_imaginary_modes": false, "highest_frequency_cm-1": 2328, "optical_frequencies_at_gamma_cm-1": [63, 63, 63, 193, 193, 193, 213, 213, 213, 253, 253, 253, 277, 277, 277, 327, 328, 328, 452, 452, 452, 463, 463, 463, 463, 463, 463, 508, 508, 508, 509, 509, 559, 2294, 2294, 2294, 2300, 2300, 2328], "frequencies_at_zone_boundary_cm-1": {"X": [45, 45, 63, 70, 128, 128, 164, 173, 173, 184, 184, 213, 227, 227, 253, 270, 270, 280, 328, 370, 370, 438, 438, 452, 459, 459, 463, 475, 476, 476, 503, 503, 504, 509, 520, 547, 2294, 2294, 2294, 2300, 2307, 2323], "L": [81, 81, 114, 125, 129, 129, 143, 144, 153, 157, 195, 195, 242, 242, 257, 257, 267, 274, 351, 361, 361, 446, 446, 450, 455, 455, 457, 465, 465, 496, 501, 501, 510, 525, 525, 539, 2292, 2292, 2299, 2302, 2302, 2323]}, "dispersion_cm-1": {"(ζ, 0, 0)": {"ζ = 0": [0, 0, 0, 63, 63, 63, 193, 193, 195, 213, 213, 213, 253, 253, 253, 277, 277, 284, 327, 328, 328, 452, 452, 452, 463, 463, 463, 463, 463, 475, 508, 508, 509, 509, 509, 559, 2294, 2294, 2296, 2300, 2300, 2328], "ζ = 1/2*": [27, 27, 63, 99, 103, 103, 162, 178, 178, 200, 200, 213, 245, 245, 253, 265, 265, 281, 328, 356, 356, 444, 444, 452, 461, 461, 463, 467, 471, 471, 505, 505, 505, 509, 531, 548, 2294, 2294, 2294, 2300, 2305, 2325], "ζ = 1": [45, 45, 63, 70, 128, 128, 164, 173, 173, 184, 184, 213, 227, 227, 253, 270, 270, 280, 328, 370, 370, 438, 438, 452, 459, 459, 463, 475, 476, 476, 503, 503, 504, 509, 520, 547, 2294, 2294, 2294, 2300, 2307, 2323]}, "(ζ, ζ, 0)": {"ζ = 0": [0, 0, 0, 63, 63, 63, 193, 193, 195, 213, 213, 213, 253, 253, 253, 277, 277, 284, 327, 328, 328, 452, 452, 452, 463, 463, 463, 463, 463, 475, 508, 508, 509, 509, 509, 559, 2294, 2294, 2296, 2300, 2300, 2328], "ζ = 1/2*": [39, 84, 103, 104, 107, 132, 138, 157, 176, 181, 187, 216, 226, 244, 255, 260, 266, 276, 351, 358, 359, 444, 444, 448, 455, 461, 464, 466, 473, 477, 500, 503, 506, 526, 529, 539, 2292, 2294, 2296, 2302, 2304, 2324], "ζ = 1": [45, 45, 63, 70, 128, 128, 164, 173, 173, 184, 184, 213, 227, 227, 253, 270, 270, 280, 328, 370, 370, 438, 438, 452, 459, 459, 463, 475, 476, 476, 503, 503, 504, 509, 520, 547, 2294, 2294, 2294, 2300, 2307, 2323]}, "(ζ, ζ, ζ)": {"ζ = 0": [0, 0, 0, 63, 63, 63, 193, 193, 195, 213, 213, 213, 253, 253, 253, 277, 277, 284, 327, 328, 328, 452, 452, 452, 463, 463, 463, 463, 463, 475, 508, 508, 509, 509, 509, 559, 2294, 2294, 2296, 2300, 2300, 2328], "ζ = 1/4*": [54, 54, 71, 87, 87, 88, 179, 179, 180, 190, 206, 206, 253, 253, 257, 257, 259, 280, 340, 348, 348, 448, 448, 451, 459, 459, 460, 465, 465, 484, 502, 502, 509, 520, 520, 551, 2293, 2293, 2297, 2301, 2302, 2326], "ζ = 1/2": [81, 81, 114, 125, 129, 129, 143, 144, 153, 157, 195, 195, 242, 242, 257, 257, 267, 274, 351, 361, 361, 446, 446, 450, 455, 455, 457, 465, 465, 496, 501, 501, 510, 525, 525, 539, 2292, 2292, 2299, 2302, 2302, 2323]}}, "density_of_states": {"bin_width_cm-1": 200, "percent_of_modes": [26, 24, 36, 0, 0, 0, 0, 0, 0, 0, 0, 14]}, "mean_frequency_cm-1": 601, "mean_frequency_by_element_cm-1": {"Ni": 215, "Pt": 176, "C": 750, "N": 588}, "debye_temperature_of_the_mean_frequency_K": 1153, "widest_gap_cm-1": 1733, "branch_groups": [{"branches": 18, "range_cm-1": [0, 284], "kinetic_energy_percent": {"N": 51, "C": 20, "Ni": 16, "Pt": 14}}, {"branches": 3, "range_cm-1": [327, 370], "kinetic_energy_percent": {"N": 50, "C": 47}}, {"branches": 15, "range_cm-1": [438, 559], "kinetic_energy_percent": {"C": 64, "N": 31}}, {"branches": 5, "range_cm-1": [2292, 2307], "kinetic_energy_percent": {"C": 56, "N": 44}}, {"branches": 1, "range_cm-1": [2322, 2328], "kinetic_energy_percent": {"C": 57, "N": 43}}], "zero_point_energy_meV_per_atom": 111.8, "vibrational_free_energy_meV_per_atom": {"50 K": 112, "100 K": 110, "200 K": 101, "298 K": 86, "600 K": 6, "1000 K": -150}, "vibrational_entropy_J_per_K_mol_atoms": {"50 K": 1.5, "100 K": 4.8, "200 K": 12.1, "298 K": 18.3, "600 K": 31.7, "1000 K": 42.7}, "isochoric_heat_capacity_J_per_K_mol_atoms": {"50 K": 2.9, "100 K": 7.2, "200 K": 13.9, "298 K": 17.2, "600 K": 20.6, "1000 K": 22.5}, "isochoric_specific_heat_at_298_K_J_per_g_K": 0.587, "mean_on_site_force_constant_N_per_m": {"Ni": 187, "Pt": 656, "C": 802, "N": 715}, "rms_displacement_along_one_axis_at_298_K_Å": {"Ni": 0.093, "Pt": 0.087, "C": 0.116, "N": 0.134}, "rms_displacement_along_one_axis_at_0_K_Å": {"Ni": 0.042, "Pt": 0.031, "C": 0.064, "N": 0.071}}, "ground_state": {"method": "r²SCAN", "program": "dft", "energy_above_hull_meV_per_atom": 349, "magnetic_order": "antiferromagnetic"}, "notes_on_the_results": {"notes": ["The optical frequencies at Γ are without the shift of the longitudinal modes, which takes none above the highest.", "The zone's boundary is listed only where a wave doubles the cell. The softest mode there has 52% of its kinetic energy on Pt, 17% on N, 15% on Ni and 15% on C, and moves the atoms mostly across the wavevector.", "The forces are those of its calculated antiferromagnetic order at 0 K.", "The remaining notes are on the crystal's structure and ground state.", "The spins lie 7.4 Å or more apart and hardly couple, so they would be paramagnetic at all but the lowest temperatures.", "Without a U, the gap in r²SCAN of a compound with moments on an open d shell can be several times too narrow."]}, "run_times": {"this_property": ["r²SCAN single point, 44 runs (spin-polarised): from 11 s (28 atoms, 32 k-points) to 56 s (56 atoms, 16 k-points) on 16 vCPUs (AMD EPYC), summing to 29 min.", "PBEsol+U single point (28 atoms, 25 k-points, spin-polarised): 14 s on 4 vCPUs (AMD EPYC).", "PBEsol+U single point (28 atoms, 64 k-points, spin-polarised): 8 s on 16 vCPUs (AMD EPYC).", "PBEsol+U relaxation (28 atoms, 25 k-points, spin-polarised, 5 steps): 9 s on 16 vCPUs (AMD EPYC).", "PBEsol+U single point with band energies, 3 runs (28 atoms, 64 k-points, spin-polarised): from 10 s (bands at 7 k-points) to 20 s (bands at 35 k-points) on 16 vCPUs (AMD EPYC), summing to 49 s.", "PBEsol+U DFPT permittivity and Born charges with their ground state (28 atoms, 25 k-points, further k-points of its own for the field's response, spin-polarised): 31 s on 16 vCPUs (AMD EPYC).", "phonopy, phonon spectrum and thermal properties from given force constants (14 atoms): 6 s on 4 vCPUs (AMD EPYC).", "phonopy, phonon density of states from given force constants (14 atoms): 4 s on 4 vCPUs (AMD EPYC).", "phonopy, phonon dispersion from given force constants (14 atoms): 2 s on 4 vCPUs (AMD EPYC).", "Together these used 8.1 vCPU-hours."]}}